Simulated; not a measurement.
{"formula": "CaLaCuSi3", "space_group": "Fmmm", "property": "electric field gradients and quadrupole couplings", "method": {"name": "r²SCAN", "program": "dft", "known_error": "In our tests on 74 crystals, 83 quadrupole couplings of various elements lay typically 10% from the measured ones, and within 25% four times in five, though small ones can be far off."}, "notes": ["The gradients are for atoms at rest. Vzz is the tensor's principal value of largest size. A coupling is the size of eQVzz/h, for the isotope's tabulated quadrupole moment Q (Stone, IAEA, INDC(NDS)-0833, 2021). A site's number counts its element's sites in the structure's order."], "caution": "Some of these results are doubtful; see the notes after them.", "structure": {"cell": {"a": 8.114, "b": 8.81, "c": 13.989}, "sites": [["Ca", "8f", 0.25, 0.25, 0.25], ["La", "8h", 0, 0.2439, 0], ["Cu", "8i", 0, 0, 0.3325], ["Si", "8i", 0, 0, 0.1692], ["Si", "16n", 0.2455, 0, 0.4151]], "relaxed_in": "r²SCAN", "starting_structure": "a calculated one from the Open Quantum Materials Database"}, "values": {"sites": {"Ca": {"Vzz_1e21_V_per_m2": -0.03}, "La": {"Vzz_1e21_V_per_m2": 2.29, "asymmetry": 0.31, "isotope": "139La", "quadrupole_coupling_size_MHz": 11.4, "highest_NQR_line_MHz": 2.42}, "Cu": {"Vzz_1e21_V_per_m2": 4.33, "asymmetry": 0.11, "Vzz_axis": "along b", "isotope": "63Cu", "quadrupole_coupling_size_MHz": 23.1, "highest_NQR_line_MHz": 11.6}, "Si1": {"Vzz_1e21_V_per_m2": 2.54, "asymmetry": 0.54}, "Si2": {"Vzz_1e21_V_per_m2": 2.4, "asymmetry": 0.21}}}, "ground_state": {"method": "r²SCAN", "program": "dft", "energy_above_hull_meV_per_atom": 1, "magnetic_order": "none"}, "notes_on_the_results": {"notes": ["By Löwdin's projections, Cu's d orbitals hold 9.70 electrons, and dxy + dx²−y² − (dxz + dyz)/2 − dz² is −0.07, with z along the axis of Vzz. These counts move charge from anions to cations, so they compare only between sites with like neighbours, and to about 0.03 electron. A positive imbalance makes Vzz more positive, but uneven p orbitals, which aren't counted, often outweigh it.", "At Ca, La, Si1 and Si2, a coarser mesh of k-points may change the gradient by up to a quarter, or by 0.04 × 10²¹ V/m² where it is small.", "At Ca the asymmetry comes out as 0.27, and 43Ca's coupling and highest NQR line as 0.028 and 0.006 MHz. Only Vzz is given as a value, and it shows only that the gradient is near zero, since in a metal so small a one may be mostly the k-mesh's noise."]}, "run_times": {"this_property": ["r²SCAN single point with electric field gradients, 2 runs (12 atoms): 10 s (360 k-points) and 17 s (768 k-points) on 16 vCPUs (AMD EPYC).", "r²SCAN single point (12 atoms, 360 k-points): 13 s on 16 vCPUs (AMD EPYC).", "Together these used 11 vCPU-minutes."]}}